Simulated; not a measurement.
{"formula": "Na2AuInI6", "space_group": "R3", "property": "Bader charges", "method": {"name": "r²SCAN+rVV10, with Bader's analysis of the density", "program": "our DFT code", "known_error": "In our tests on over 100 crystals, our DFT code's and VASP's mean charges of an element differed by 0.01 e in the median, and by about 0.3 e at most, in perchlorates, where our DFT code's match a calculation with all the electrons."}, "notes": ["Sites are numbered by element in the order of the structure's list, and are given only where an element's atoms differ by 0.05 e or more.", "A Bader charge is not an oxidation state: in a salt it's usually smaller, and in an alloy it also counts how the atoms share the space.", "Our own script averages the atoms' charges, and gives any maximum of the density on a bond between two like atoms of a non-metal or metalloid to those atoms.", "The values leave out spin–orbit coupling.", "The remaining notes are on the crystal's structure and ground state.", "In our tests on compounds of Rh, Ir, Pd, Pt or Au with oxygen or a halogen, the gap in r²SCAN+rVV10 was typically 30 to 50% narrower than HSE06's, which may itself be too wide.", "With spin–orbit coupling a gap in r²SCAN+rVV10 is usually too narrow, so it needn't be nearer the real one than the gap without."], "structure": {"cell": {"a": 7.744, "c": 20.744}, "sites": [["Na", "3a", 0, 0, 0], ["Na", "3a", 0, 0, 0.4789], ["Au", "3a", 0, 0, 0.2164], ["In", "3a", 0, 0, 0.7946], ["I", "9b", 0.0041, 0.7006, 0.8889], ["I", "9b", 0.0383, 0.3382, 0.3882]], "relaxed_in": "r²SCAN+rVV10", "starting_structure": "a calculated one from the Alexandria database"}, "values": {"mean_charges_e": {"Na": 0.86, "Au": 0.04, "In": 1.21, "I": -0.5}, "charges_of_unlike_sites_e": {"I1": -0.41, "I2": -0.58}, "mean_basin_volumes_Å3": {"Na": 10.1, "Au": 31.2, "In": 18.2, "I": 48.1}}, "ground_state": {"method": "r²SCAN+rVV10", "program": "our DFT code", "energy_above_hull_meV_per_atom": 55, "magnetic_order": "none"}, "run_times": {"this_property": ["Our DFT code, r²SCAN+rVV10 single point with Bader charges (10 atoms, 5×5×5 k-mesh): 1.9 min on 4 vCPUs (Intel Xeon)."]}}